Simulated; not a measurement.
{"formula": "BiInSe2", "space_group": "R3m", "property": "surface energy and band edges", "of": {"face": "(0 1 -1 5)", "terminations": ["In, with Se at 0.17 Å beneath it as cut", "BiSe, with Se at 0.19 Å beneath it as cut"]}, "method": {"name": "r²SCAN+rVV10 on a slab", "program": "dft"}, "notes": ["The cut breaks 7.3 In–Se (3.03 to 3.47 Å) and 4.9 Bi–Se (2.89 to 3.03 Å) bonds per nm², for the two new faces together.", "The slab's two sides differ, so its energy and stress are their means, and any pair of numbers is in the order of the terminations.", "The slab is bare and stoichiometric. A learned potential (PET-OMat) chose its cut.", "The values leave out spin–orbit coupling.", "The remaining notes are on the crystal's structure and ground state.", "The ground state's two gaps alone don't show whether spin–orbit coupling has inverted the bands.", "Without spin–orbit coupling, the gap in r²SCAN+rVV10 of a compound of Pb, Bi or Po can be far wider than the real one, as it is in PbTe and Bi₂Te₃.", "With spin–orbit coupling a gap in r²SCAN+rVV10 is usually too narrow, unless the bands are inverted, so it needn't be nearer the real one than the gap without."], "caution": "Some of these results are doubtful; see the notes after them.", "values": {"mean_surface_energy_J_per_m2": null, "ionisation_energy_eV": null, "electron_affinity_eV": null}, "structure": {"cell": {"a": 4.157, "c": 23.44}, "sites": [["Bi", "3a", 0, 0, 0], ["In", "3a", 0, 0, 0.1759], ["Se", "3a", 0, 0, 0.4023], ["Se", "3a", 0, 0, 0.5879]], "relaxed_in": "r²SCAN+rVV10", "starting_structure": "a calculated one from the Alexandria database", "slab": {"atoms": 32, "thickness_A": 22.8, "surface_cell": {"a": 4.16, "b": 10.07, "gamma": 78.1}}}, "ground_state": {"method": "r²SCAN+rVV10", "program": "dft", "energy_above_hull_meV_per_atom": 115, "magnetic_order": "none"}, "notes_on_the_results": {"notes": ["As cut, the slab seems to have an electric field inside, from a polar cut or from charge that passes between its sides, and it wasn't relaxed. Another termination of this face needn't have one. Such a field tilts a slab's levels, and makes its energy depend on its thickness. So its figures are unreliable, and none is given as a value.", "The remaining notes are on the crystal's structure and ground state.", "Another structure of this formula, one built by analogy with a form of TlBiSe₂, in space group R-3m, lies 26 meV per atom below the crystal."], "on_the_method": {"known_error": "None applies, since it gives no value."}}, "run_times": {"this_property": ["The learned potential PET-OMat, first guess at the structure, which DFT may not use (4 atoms): 7 s on 4 vCPUs (AMD EPYC).", "The learned potential PET-OMat, screening and relaxations of candidate slabs, 5 runs (at most 128 atoms): from 32 s (1 face) to 1.8 min (13 faces) on 16 vCPUs, summing to 4.7 min.", "r²SCAN+rVV10 single point, 26 runs: from 26 s (12 atoms, 169 k-points, cell with vacuum) to 8.1 min (64 atoms, 39 k-points, cell with vacuum) on 16 vCPUs, summing to 54 min.", "r²SCAN+rVV10 single point, 14 runs: from 6 s (4 atoms, 245 k-points) to 2.3 min (4 atoms, 1,729 k-points) on 4 vCPUs, summing to 7.8 min.", "r²SCAN+rVV10 relaxation in a fixed cell, 2 runs (12 k-points, cell with vacuum, 6 steps): 66 s (40 atoms) and 85 s (56 atoms) on 16 vCPUs (AMD EPYC).", "r²SCAN+rVV10 single point with band energies (56 atoms, 14 k-points, bands at 21 k-points, cell with vacuum): 5.6 min on 16 vCPUs (Intel Xeon).", "r²SCAN+rVV10 single point with band energies (4 atoms, 196 k-points, bands at 1 k-point): 4 s on 4 vCPUs (AMD EPYC).", "HSE06 single point with band energies (4 atoms, 196 k-points, bands at 7 k-points): 24 s on 16 vCPUs (AMD EPYC).", "HSE06 single point (40 atoms, 4 k-points, cell with vacuum): 4.5 min on 16 vCPUs (Intel Xeon).", "Together these used 20 vCPU-hours.", "These runs were for 10 cuts of its faces together."]}}